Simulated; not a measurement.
{"formula": "LaRh2Ga3", "space_group": "Cmcm", "property": "Bader charges", "method": {"name": "r²SCAN, with Bader's analysis of the density", "program": "our DFT code", "known_error": "In our tests on over 100 crystals, our DFT code's and VASP's mean charges of an element differed by 0.01 e in the median, and by about 0.3 e at most, in perchlorates, where our DFT code's match a calculation with all the electrons."}, "notes": ["Sites are numbered by element in the order of the structure's list, and are given only where an element's atoms differ by 0.05 e or more.", "A Bader charge is not an oxidation state: in a salt it's usually smaller, and in an alloy it also counts how the atoms share the space.", "Our own script averages the atoms' charges, and gives any maximum of the density on a bond between two like atoms of a non-metal or metalloid to those atoms.", "Electrons between the atoms, as in an electride, count as an atom's unless the density has a maximum there."], "structure": {"cell": {"a": 9.848, "b": 7.852, "c": 5.648}, "sites": [["La", "4c", 0, 0.1548, 0.25], ["Rh", "8e", 0.2919, 0, 0], ["Ga", "4c", 0, 0.5513, 0.25], ["Ga", "8g", 0.1806, 0.7825, 0.25]], "relaxed_in": "r²SCAN", "starting_structure": "a calculated one from the Alexandria database"}, "values": {"mean_charges_e": {"La": 1.49, "Rh": -0.88, "Ga": 0.09}, "charges_of_unlike_sites_e": {"Ga1": 0.2, "Ga2": 0.04}, "mean_basin_volumes_Å3": {"La": 22.6, "Rh": 19.6, "Ga": 15.8}}, "ground_state": {"method": "r²SCAN", "program": "our DFT code", "energy_above_hull_meV_per_atom": 12, "magnetic_order": "none"}, "run_times": {"this_property": ["Our DFT code, r²SCAN single point with Bader charges (12 atoms, 420 k-points): 15 s on 16 vCPUs (AMD EPYC)."]}}